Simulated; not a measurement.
{"step": "Al(CH3)(Cp)* → Al(Cp)* + CH3*", "abbreviations": {"Cp": "cyclopentadienyl, C5H5"}, "face": "θ-CuAl₂(001)", "about": "Part of a network of reactions for the thermal atomic layer deposition of CuAl2 on itself. The slab was cut from the crystal at rev-vdW-DF2's lattice (a = 6.044, c = 4.870 Å), and is 7.1 Å thick, with its lowest 55% of atoms held and Al outermost. In rev-vdW-DF2 it had the lowest surface energy of 29 endings of 9 low-index faces that aren't polar, each in its smallest cell, at chemical potentials midway between those of the film's equilibria with its two neighbouring solids. In rev-vdW-DF2's tests of this slab with Cl, CO and an adatom, a finer k-mesh than the energies' moved an energy of adsorption by up to 0.07 eV (5.8%), a wider cell (where the site was the same) by 0.02 eV (1.8%), and more held layers by 0.10 eV (8.0%), where the percentages are of those energies' mean size. The film is taken to be this form of the crystal, though it may grow in another, or be amorphous.", "method": "Plane-wave PAW DFT in our DFT code. rev-vdW-DF2 made the structures and vibrations, from starts that learned potentials proposed, and r²SCAN+rVV10, optB88-vdW and RPBE are single points on those structures. optB88-vdW is close kin to rev-vdW-DF2, so their agreement shows little, and RPBE has no dispersion, so it binds large fragments too weakly. A star marks what is adsorbed. Each fragment is alone in its cell on a clean face, where a film that grows is crowded and rough. Energies are electronic, with no zero-point energy unless they say so. The slab is Al64Cu24, with its lowest 48 atoms held, in a cell of 1.46 nm² by 25 Å, with a dipole correction. Its k-mesh is 3×3 for structures and 3×3 for energies, which are extrapolated from a Gaussian smearing of 0.2 eV. Each energy had a search for lower electronic states. rev-vdW-DF2's also tested for a magnet, and the other methods have spin only where it found one. Wavenumbers are with the slab held still, so by the reduced mass the stretch of a bond to one of its atoms is too low, by up to about half where that atom is much the lighter. Reactants and products are each at their lowest found, and apart, from runs that aren't among those timed here. Atoms count as bonded within 1.22 times the sum of their covalent radii plus 0.1 Å, and hollows of different stacking aren't told apart.", "search": "The learned potential PET-MAD began 18 scans and 40 guesses with the bonds half made, and refined the lowest, which it also tried at 24 other places. Another learned potential climbed from 32 copies of the lowest tops. A second search began from a low pose of Al(CH3)(Cp)* that DFT had relaxed, and DFT also tried pulling that apart. DFT tried 3 of the lowest paths, and a lower one may exist. Moves between sites and conformers are taken to be faster than the step. One calculator jumped between all these structures, which is the likely cause of any warning on its trajectory's energy.", "known_errors": ["Against 15 barriers of small molecules on Ru, Rh, Ir and NiAl, derived from measurements (three are those of functionals that match molecular beams, one of them RPBE), the mean absolute error was 0.41 eV (46% of the mean size) in rev-vdW-DF2, 0.50 (55%) in r²SCAN+rVV10, 0.35 (39%) in optB88-vdW and 0.16 (18%) in RPBE. On average rev-vdW-DF2 put the 7 from the gas 0.56 eV (77%) too low, the 5 splittings on the surface 0.29 eV (31%) too low and the 3 recombinations 0.28 eV (22%) too high. In rev-vdW-DF2, 29 differences between them of over 0.2 eV (0.87 on average) were 58% off, and 86% had the right sign. So rev-vdW-DF2 missed our pass mark (0.2 eV and 25%, with differences under 50% off and 85% right in sign). RPBE met it. Trends between faces are barely tested. No measured case had a halogen, a precursor or a large ligand, or was on Mo or a silicide.", "In all 26 whole reactions that were checked against tabulated enthalpies (of metal halides, carbonyls and RuO₄), all four methods put the way from the gaseous precursor to the film too far uphill, by a mean 1.6 to 1.9 eV a molecule (47% to 57% of the mean size). Their spread doesn't show this error, and how it's shared among the steps is unknown.", "A random 162 steps were searched again on PET-MAD alone, about three times as hard and from another seed. In rev-vdW-DF2 its top was over 0.1 eV lower (about 14% of a typical barrier) in 24, and that much higher in 11. Only 10 of the lower ones were converged saddles that lead to the products, and those were at most 0.5 eV lower.", "As a test of the program alone, VASP made r²SCAN+rVV10 single points on the same structures for 1099 steps of smaller fragments without spin. Its barriers differed from our DFT code's by a mean 0.004 eV (0.6% of their mean size), and by at most 0.03."], "outcome": "The top is a saddle that was converged on DFT's forces, with a negative curvature along its mode. DFT relaxations from its two sides gave the structures before and after it. Those could stop at 0.05 eV/Å, so either may be a shelf and no true minimum.", "top_above_the_reactants_eV": {"optB88-vdW": 0.56, "RPBE": 0.35}, "reaction_energy_eV": {"rev-vdW-DF2": 0.0, "r²SCAN+rVV10": 0.04, "optB88-vdW": 0.06, "RPBE": -0.43, "range": "0.49 eV, 370% of their mean size (0.06 eV without RPBE)", "signs": "differ, but only by RPBE's"}, "rates": {"about": "By transition-state theory, at kT/h over the highest in free energy of the top and the two sides, with no tunnelling, diffusion or count of equivalent paths. Where two fragments meet, a constant is per site, and is to be multiplied by both coverages. The adsorbate's atoms vibrate harmonically on a rigid slab, with imaginary modes and those under 50 cm⁻¹ raised to that, which understates the entropy of what is loosely bound.", "°C": [200, 300, 400], "forward": {"rev-vdW-DF2_zero_point_change_to_the_top_eV": 0.02, "rev-vdW-DF2_prefactor_over_the_top_at_300_°C_per_s": "4.7e+13", "log10_rate_constant_per_s": {"rev-vdW-DF2": [8.3, 9.3, 10.0], "r²SCAN+rVV10": [8.2, 9.2, 9.9], "optB88-vdW": [7.4, 8.6, 9.4], "RPBE": [9.7, 10.4, 10.9], "range": [2.3, 1.8, 1.5], "range_without_RPBE": [0.9, 0.7, 0.6]}}, "backward": {"rev-vdW-DF2_zero_point_change_to_the_top_eV": -0.03, "rev-vdW-DF2_prefactor_over_the_top_at_300_°C_per_s": "9.0e+11", "log10_rate_constant_per_s": {"rev-vdW-DF2": [7.2, 8.1, 8.7], "r²SCAN+rVV10": [7.5, 8.3, 8.9], "optB88-vdW": [7.0, 7.9, 8.5], "RPBE": [4.0, 5.4, 6.4], "range": [3.5, 2.9, 2.5], "range_without_RPBE": [0.5, 0.4, 0.4]}}}, "in_rev-vdW-DF2": {"apart": {"Al(CH3)(Cp)*": "Al to 2 Al; C to 1 Al (×3)", "Al(Cp)*": "Al to 3 Al", "CH3*": "C to 1 Al"}, "along_the_path": {"before": {"eV_against_the_top_on_the_structures_mesh": -0.19, "parting_Al1–C2_Å": 2.0, "bonded": "Al to 4 Al and 1 Cu; C to 1 Al"}, "top": {"eV_against_the_top_on_the_structures_mesh": 0.0, "parting_Al1–C2_Å": 2.67, "bonded": "Al to 4 Al and 1 Cu; C to 1 Al"}, "after": {"eV_against_the_top_on_the_structures_mesh": -0.49, "parting_Al1–C2_Å": 4.14, "bonded": "Al to 3 Al; C to 1 Al"}}, "at_the_top": {"bonds_to_the_slab_Å": {"Al1–Cu(s)": [2.49], "Al1–Al(s)": [2.63, 2.73, 2.82, 2.96], "C2–Al(s)": [2.06]}, "own_bonds_Å": {"C6–C8": 1.39, "C8–C10": 1.42, "Al1–C12": 2.47, "C10–C12": 1.4, "Al1–C14": 2.09, "C6–C14": 1.45, "C12–C14": 1.46}, "bader_charge_e": -0.41, "bader_charges_e": {"Al1": 1.04, "C2": -0.77, "C6": -0.1, "C8": -0.06, "C10": -0.05, "C12": -0.15, "C14": -0.5}, "work_function_eV": {"clean": 4.06, "with_it": 4.01}, "d_band_centre_of_the_bonded_atoms_when_clean_eV": -3.8, "largest_move_of_a_slab_atom_Å": 0.43, "wavenumbers_cm-1": "68i 39 49 68 83 114 122 127 157 172 200 403 413 536 580 610 640 725 742 762 817 819 848 887 973 988 1049 1058 1105 1153 1234 1302 1358 1388 1392 1405 1460 2890 2968 3020 3085 3104 3121 3128 3141", "structure_Å": "Al1 0.00 0.00 1.56; C2 -2.18 1.30 2.41; H3 -1.40 1.97 2.81; H4 -2.30 0.43 3.08; H5 -3.12 1.87 2.49; C6 1.28 -1.79 3.14; H7 1.17 -2.83 2.82; C8 2.47 -1.10 3.36; H9 3.47 -1.49 3.19; C10 2.16 0.21 3.80; H11 2.88 1.00 4.02; C12 0.77 0.35 3.88; H13 0.23 1.21 4.26; C14 0.17 -0.90 3.44; H15 -0.82 -1.25 3.73; Cu(s) -0.35 -0.12 -0.90; Al(s) 0.74 2.09 0.15; Al(s) 1.97 -1.07 0.01; Al(s) -2.38 0.95 0.39; Al(s) -1.39 -2.18 0.12"}}, "run_times": ["a search for a fragment's poses with the learned potential PET-MAD (103 atoms): 930 s on 16 vCPUs (Intel Xeon).", "a search for a step's saddles with the learned potential PET-MAD, 2 runs (103 atoms): 1,372 to 1,691 s each on 16 vCPUs (Intel Xeon).", "rev-vdW-DF2 search for a saddle and its ends in our DFT code, with the learned potential PET-MAD choosing the steps, 4 runs (103 atoms): 356 to 1,907 s each on 16 vCPUs (AMD EPYC, Intel Xeon).", "rev-vdW-DF2 relaxation of a slab in our DFT code (88 atoms): 45 s on 16 vCPUs (AMD EPYC).", "rev-vdW-DF2 single point on a slab in our DFT code, with a search for lower electronic states, 3 runs (88 to 103 atoms): 29 to 291 s each on 16 vCPUs (AMD EPYC).", "r²SCAN+rVV10 single point on a slab in our DFT code, with a search for lower electronic states, 2 runs (88 to 103 atoms): 112 to 145 s each on 16 vCPUs (AMD EPYC).", "optB88-vdW single point on a slab in our DFT code, with a search for lower electronic states, 2 runs (88 to 103 atoms): 32 to 119 s each on 16 vCPUs (AMD EPYC).", "RPBE single point on a slab in our DFT code, with a search for lower electronic states, 2 runs (88 to 103 atoms): 34 to 64 s each on 16 vCPUs (AMD EPYC, Intel Xeon).", "searches for saddles and their ends with a learned potential, and not DFT (103 atoms): 34 s on one shared H100.", "rev-vdW-DF2 force constants of an adsorbate by finite differences in our DFT code, 3 runs (103 atoms): 769 to 906 s each on 16 vCPUs (AMD EPYC)."]}